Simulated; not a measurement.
{"formula": "Ta5Ge3", "space_group": "I4/mcm", "property": "surface energy and work function", "of": {"face": "(1 0 1)", "termination": "half a plane of Ta, with Ge at 0.82 Å, Ta at 1.10 Å, Ge at 1.48 Å, Ta at 1.85 Å, Ge at 2.14 Å and 3 Ta at 2.93 Å beneath it as cut"}, "method": {"name": "r²SCAN on a slab", "program": "dft", "known_error": "In our r²SCAN tests, work functions were 0.2 eV too low on average and up to 0.7 (37 faces of 16 crystals), and five elements' mean surface energies within 21% of measurement; compounds' are untested."}, "notes": ["The surface stress is rough: in our test on one face of a metal, it went from 0.8 to 1.9 N/m with the mesh and the thickness.", "The cut leaves half of one plane on each side, and a face that ends in a whole plane can have very different values.", "The cut breaks 35.2 Ta–Ta (2.85 to 3.52 Å), 28.6 Ta–Ge (2.58 to 3.01 Å) and 2.2 Ge–Ge (2.55 Å) bonds per nm², for the two new faces together.", "The slab is bare and stoichiometric. A learned potential (PET-OMat) chose its cut and starting positions, from which r²SCAN relaxed it. A reconstruction may have been missed, and no other thickness was tried.", "The values leave out spin–orbit coupling."], "structure": {"cell": {"a": 6.627, "c": 12.023}, "sites": [["Ta", "4c", 0, 0, 0], ["Ta", "16l", 0.1608, 0.6608, 0.1539], ["Ge", "4a", 0, 0, 0.25], ["Ge", "8h", 0.364, 0.864, 0]], "relaxed_in": "r²SCAN", "starting_structure": "a calculated one from the Materials Project", "slab": {"atoms": 64, "thickness_A": 11.6, "surface_cell": {"a": 6.63, "b": 13.73, "gamma": 90.0}}}, "values": {"surface_energy_J_per_m2": 2.34, "work_function_eV": 3.81, "tensile_surface_stress_averaged_over_directions_N_per_m": 2.7, "outer_atoms_move_out_from_slab_middle_A": {"Ta": {"least": -0.57, "greatest": -0.2}}}, "ground_state": {"method": "r²SCAN", "program": "dft", "energy_above_hull_meV_per_atom": 0, "magnetic_order": "none"}, "run_times": {"this_property": ["The learned potential PET-OMat, first guess at the structure, which DFT may not use (16 atoms): 10 s on 4 vCPUs (AMD EPYC).", "The learned potential PET-OMat, screening and relaxations of candidate slabs, 3 runs (at most 112 atoms): from 51 s (1 face) to 2.9 min (13 faces) on 16 vCPUs, summing to 4.9 min.", "r²SCAN relaxation in a fixed cell, 3 runs (cell with vacuum): from 25 s (32 atoms, 36 k-points, 5 steps) to 99 s (64 atoms, 18 k-points, 6 steps) on 16 vCPUs (AMD EPYC), summing to 3.6 min.", "r²SCAN single point, 3 runs: from 89 s (16 atoms, 864 k-points) to 5.2 min (32 atoms, 432 k-points) on 4 vCPUs (AMD EPYC), summing to 11 min.", "r²SCAN single point, 3 runs: from 19 s (32 atoms, 81 k-points, cell with vacuum) to 93 s (64 atoms, 36 k-points, cell with vacuum) on 16 vCPUs (AMD EPYC), summing to 2.2 min.", "Together these used 3.6 vCPU-hours.", "These runs were for 3 cuts of its faces together."]}}